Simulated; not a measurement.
{"formula": "La2ZnGa2", "space_group": "C2/m", "property": "orbital make-up of the electronic states", "method": {"name": "r²SCAN, with Löwdin's projections of the states", "program": "our DFT code", "known_error": "In our tests on 61 crystals, our DFT code and VASP agreed within 0.05 eV on a centre and 1 point on a share nine times in ten, but another choice of orbitals often changes a share by 10 to 60% of itself, and typically moves a centre by 0.1 eV, or by 0.3 for an early metal's d and 0.7 for a metal's p."}, "notes": ["Our DFT code projects the states on free atoms' orbitals, made orthogonal by Löwdin's method, and our own script averages over energy, so counts and shares are approximate.", "A shell's centre is the mean energy of the middle 80% of its filled states, over all its element's atoms, and its marks are the means around their 10% and 90% points. Its count includes its share of the bonds, so a formally empty shell has one too.", "In our tests against measurement (in arXiv:1505.05245 and arXiv:2007.11150), r²SCAN put the d states of Zn and Cd 1.6 to 3.2 eV too high.", "Energies are from the Fermi level, and states are counted down to −12 eV, or −17 for La 5d, Zn 3d, Ga 4s and Ga 4p. A shell may have gaps between its marks, so its centre is a mean and needn't be a level. Weight in a distant band can pull a mark far out, and the centre too.", "Densities of states are of both spins, and are converged to about 5%, except beside narrow peaks and in dips. Those at the Fermi level are averaged over about 0.1 eV, so beside a steep edge they take in its tail.", "The rest of the states lies in shells that aren't named, such as most elements' outer s, or in no orbital, as between the atoms. Most metals' empty p shells aren't projected on, so their neighbours' counts and shares take in part of that weight.", "The d shell of La is wide enough to take in part of the neighbours' states, so its weight in the filled states and at the Fermi level can be too high.", "The f shell of La is empty in the free atom, so its count is mixed in from other states, and its weight in the filled states and at the Fermi level depends much on the projection."], "caution": "The crystal's structure or ground state is in some doubt; see the notes after the results.", "values": {"filled_shells": {"La 5d": {"electrons_per_atom": 2.2, "centre_eV": -1.74, "lower_mark_eV": -5.9, "upper_mark_eV": -0.2}, "La 4f": {"electrons_per_atom": 0.1, "centre_eV": -1.05, "lower_mark_eV": -4.1, "upper_mark_eV": -0.2}, "Zn 3d": {"electrons_per_atom": 9.9, "centre_eV": -7.2, "lower_mark_eV": -7.4, "upper_mark_eV": -6.9}, "Ga 4s": {"electrons_per_atom": 1.2, "centre_eV": -5.99, "lower_mark_eV": -7.7, "upper_mark_eV": -2.9}, "Ga 4p": {"electrons_per_atom": 2.4, "centre_eV": -1.65, "lower_mark_eV": -5.2, "upper_mark_eV": -0.3}}, "states_at_the_fermi_level_per_eV_per_atom": 0.55, "mean_states_per_eV_per_atom_in_ranges_from_the_fermi_level": {"−1.5 to 0 eV": 0.82, "−0.3 to 0 eV": 0.75, "0 to 0.3 eV": 0.38, "0 to 1.5 eV": 0.6}, "shares_at_the_fermi_level_percent": {"La 5d": 57, "Ga 4p": 27, "La 4f": 6, "Ga 4s": 1, "the rest": 8}, "states_at_the_fermi_level_per_eV_per_atom_of_its_element": {"La 5d": 0.79, "La 4f": 0.078, "Zn 3d": 0.011, "Ga 4s": 0.021, "Ga 4p": 0.37}}, "structure": {"cell": {"a": 10.943, "b": 4.631, "c": 11.13, "beta": 119.12}, "sites": [["La", "4i", 0.0234, 0, 0.3355], ["La", "4i", 0.1834, 0, 0.0943], ["Zn", "4i", 0.2705, 0, 0.6505], ["Ga", "4i", 0.3611, 0, 0.44], ["Ga", "4i", 0.4923, 0, 0.1191]], "relaxed_in": "r²SCAN", "starting_structure": "a calculated one from the Alexandria database"}, "ground_state": {"method": "r²SCAN", "program": "our DFT code", "energy_above_hull_meV_per_atom": 14, "magnetic_order": "ferromagnetic", "kind_of_order_is_decided_in_this_method": false}, "notes_on_the_results": {"notes": ["Within 1.5 eV of the Fermi level the density of states, per eV and atom and averaged over about 0.1 eV, is highest (0.95) at −0.40 eV. It stays above half of that from −1.73 to +0.08 eV, which reaches beyond those 1.5 eV. Within 1.5 eV of the Fermi level it is lowest (0.33) at +0.20 eV.", "The remaining notes are on the crystal's structure and ground state.", "The magnetic order is undecided, since the lowest states are too close to rank with confidence. DFT often gives a metal weak moments that the real one lacks, so this one's may not be real."]}, "run_times": {"this_property": ["Our DFT code, r²SCAN single point with density of states (10 atoms, 9×9×9 k-mesh, 16×16×16 k-mesh for the density of states, spin-polarised): 2.9 min on 16 vCPUs (AMD EPYC)."]}}